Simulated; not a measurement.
{"formula": "TiMnCoPt", "space_group": "F-43m", "property": "orbital make-up of the electronic states", "method": {"name": "r²SCAN, with Löwdin's projections of the states", "program": "our DFT code", "known_error": "In our tests on 61 crystals, our DFT code and VASP agreed within 0.05 eV on a centre and 1 point on a share nine times in ten, but another choice of orbitals often changes a share by 10 to 60% of itself, and typically moves a centre by 0.1 eV, or by 0.3 for an early metal's d and 0.7 for a metal's p."}, "notes": ["Our DFT code projects the states on free atoms' orbitals, made orthogonal by Löwdin's method, and our own script averages over energy, so counts and shares are approximate.", "A shell's centre is the mean energy of the middle 80% of its filled states, over all its element's atoms, and its marks are the means around their 10% and 90% points. Its count includes its share of the bonds, so a formally empty shell has one too.", "Energies are from the Fermi level, and states are counted down to −12 eV, or −17 for Ti 3d. A shell may have gaps between its marks, so its centre is a mean and needn't be a level. Weight in a distant band can pull a mark far out, and the centre too.", "Densities of states are of both spins, and are converged to about 5%, except beside narrow peaks and in dips. Those at the Fermi level are averaged over about 0.1 eV, so beside a steep edge they take in its tail.", "The rest of the states lies in shells that aren't named, such as most elements' outer s, or in no orbital, as between the atoms. Most metals' empty p shells aren't projected on, so their neighbours' counts and shares take in part of that weight.", "These states are calculated without spin–orbit coupling, which would split Pt 5d.", "The remaining notes are on the crystal's structure and ground state.", "r²SCAN puts the magnetic metals Cr, Fe and Co too low in energy beside many of their compounds, so one that has been made can seem unstable, most of all where that element is among its competing phases.", "r²SCAN can give a metal moments that are too large, or that the real one lacks, and can choose the wrong order."], "structure": {"cell": {"a": 6.099}, "sites": [["Ti", "4a", 0, 0, 0], ["Mn", "4b", 0.5, 0.5, 0.5], ["Co", "4c", 0.25, 0.25, 0.25], ["Pt", "4d", 0.75, 0.75, 0.75]], "relaxed_in": "r²SCAN", "starting_structure": "a calculated one from the Alexandria database"}, "values": {"filled_shells": {"Ti 3d": {"electrons_per_atom": 2.9, "centre_eV": -2.61, "lower_mark_eV": -5.4, "upper_mark_eV": -0.4}, "Mn 3d": {"electrons_per_atom": 5.5, "centre_eV": -3.1, "lower_mark_eV": -5.2, "upper_mark_eV": -1.5}, "Co 3d": {"electrons_per_atom": 7.8, "centre_eV": -2.42, "lower_mark_eV": -4.3, "upper_mark_eV": -1.4}, "Pt 5d": {"electrons_per_atom": 8.9, "centre_eV": -4.56, "lower_mark_eV": -5.7, "upper_mark_eV": -2.4}}, "states_at_the_fermi_level_per_eV_per_atom": 0.4, "mean_states_per_eV_per_atom_in_ranges_from_the_fermi_level": {"−1.5 to 0 eV": 0.69, "−0.3 to 0 eV": 0.38, "0 to 0.3 eV": 0.47, "0 to 1.5 eV": 0.92}, "shares_at_the_fermi_level_percent": {"Ti 3d": 55, "Mn 3d": 8, "Pt 5d": 7, "Co 3d": 7, "the rest": 22}, "states_at_the_fermi_level_per_eV_per_atom_of_its_element": {"Ti 3d": 0.89, "Mn 3d": 0.13, "Co 3d": 0.11, "Pt 5d": 0.12}}, "ground_state": {"method": "r²SCAN", "program": "our DFT code", "energy_above_hull_meV_per_atom": 8, "magnetic_order": "ferromagnetic"}, "notes_on_the_results": {"notes": ["Within 1.5 eV of the Fermi level the density of states, per eV and atom and averaged over about 0.1 eV, is highest (2.43) at the upper end of that range. Within 1.5 eV of the Fermi level it is lowest (0.32) at −0.55 eV."]}, "run_times": {"this_property": ["Our DFT code, r²SCAN single point with density of states (4 atoms, 10×10×10 k-mesh, 19×19×19 k-mesh for the density of states, spin-polarised): 67 s on 4 vCPUs (Intel Xeon)."]}}